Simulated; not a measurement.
{"conductor": "WSi2 (C11b)", "boundary": "Σ5 (210)[001] symmetric tilt boundary", "disorientation_deg": 36.9, "series": ["The resistance of grain boundaries in WSi2 (C11b): symmetric tilt about [001]", "The resistance of grain boundaries in WSi2 (C11b): twins by 180° about the boundary's normal", "The resistance of the Σ5 (210)[001] symmetric tilt boundary in C11b conductors"], "method": "Landauer transmission at zero bias between two semi-infinite perfect crystals, from plane-wave PAW DFT in our DFT code, in r²SCAN, PBEsol, LAK (the meta-GGA of Lebeda, Aschebrock and Kümmel) and PBEsol+SOC (with spin–orbit coupling), all on one structure. The junction's potential comes from a slab of 288 atoms, with about 25 Å or more of each crystal, k-points that span 57 Å or more, Fermi–Dirac occupations at 300 K and no search for lower electronic states. Each crystal's potential comes from a bulk run of its own. The plane waves fade out smoothly around 330 eV in r²SCAN, 330 eV in PBEsol, 570 eV in LAK and 330 eV in PBEsol+SOC. The conductance per area, G, is averaged over the electrons' energies at 300 K, with the atoms at rest, and is summed over 970 inequivalent k-points in r²SCAN, which the program refined. With G₁ and G₂ the perfect crystals' ballistic conductances, the specific resistance is 1/G − (1/G₁ + 1/G₂)/2, a formula that takes the arriving electrons' directions to be randomised. 1 fΩ m² is 10⁻¹⁵ Ω m². In r²SCAN, PBEsol, LAK and PBEsol+SOC we left out the program's second self-consistent run, at 300 K and on refined k-points.", "structure_found_by": "The clean boundary is flat, ordered and at 0 K. 326 trials on interatomic potentials, ranked by the learned potential PET-MAD, proposed its forms, at the crystal's own composition. r²SCAN relaxed the best in a periodic bicrystal, whose boundaries are about 13 Å apart, and this is the lowest that ended soundly, or the simplest that ties with it. It was then set between two perfect crystals at r²SCAN's lattice, which were held at the offset of that bicrystal's grains, and r²SCAN relaxed the 19 Å between them again, in a slab with about 7 Å or more of each.", "tests": "On 15 ordered grain boundaries in 11 conductors, 25 Å of each crystal in the slab changed the resistance by at most 0.5%. Relaxing a region about 10 Å thicker around each of those boundaries changed its resistance by at most 2%. As a second code, SIESTA with TBtrans repeated 200 of our smaller ordered boundaries in PBEsol, on the same structures and by the same formula. Of those, 95 had a guest, and 183 were drawn at random. It gave no result on 2 more. Our DFT code's whole resistance differed from SIESTA's by a median 1.3%, and by at most 20%.", "lab_check": "We found no usable measurement of the resistance of a boundary or fault in such a compound. On elemental metals' clean boundaries this method missed its lab check, as in earlier studies, since real polycrystals resisted up to several times as much.", "doubts": ["Some of these results are doubtful; see the notes after them."], "results": {"r²SCAN": {"specific_resistance_fOhm_m2": 8.17, "conductance_per_fOhm_m2": 0.06348, "perfect_crystal's_ballistic_conductance_per_fOhm_m2": 0.132, "percent_of_channels_reflected": 51.9, "program's_estimate_of_the_k_sum's_error_in_the_conductance_percent": 0.9}, "PBEsol": {"specific_resistance_fOhm_m2": 8.2, "conductance_per_fOhm_m2": 0.06471, "perfect_crystal's_ballistic_conductance_per_fOhm_m2": 0.138, "percent_of_channels_reflected": 53.1, "program's_estimate_of_the_k_sum's_error_in_the_conductance_percent": 0.8}, "LAK": {"specific_resistance_fOhm_m2": 8.34, "conductance_per_fOhm_m2": 0.06211, "perfect_crystal's_ballistic_conductance_per_fOhm_m2": 0.129, "percent_of_channels_reflected": 51.8, "program's_estimate_of_the_k_sum's_error_in_the_conductance_percent": 1.0}, "PBEsol+SOC": {"specific_resistance_fOhm_m2": 9.16, "conductance_per_fOhm_m2": 0.05996, "perfect_crystal's_ballistic_conductance_per_fOhm_m2": 0.133, "percent_of_channels_reflected": 54.9, "program's_estimate_of_the_k_sum's_error_in_the_conductance_percent": 0.9}}, "range_across_methods_as_percent_of_their_mean": 11.6, "resistivity_that_one_such_boundary_across_a_line_every_10_nm_would_add_uOhm_cm": {"r²SCAN": 81.7, "PBEsol": 82.0, "LAK": 83.4, "PBEsol+SOC": 91.6}, "copper_calculated_likewise": {"boundary": "Σ5 (210)[001] symmetric tilt boundary", "specific_resistance_fOhm_m2": {"r²SCAN": 0.142, "PBEsol": 0.14, "LAK": 0.146}, "this_boundary's_over_that": {"r²SCAN": 58, "PBEsol": 59, "LAK": 57}}, "the_boundary": {"about": "In r²SCAN, for the clean boundary in the periodic bicrystal. A bond joins unlike atoms within 3.27 Å. An atom is disturbed if its neighbours lie, as a root mean square, over a tenth of the shortest bond from their places in either grain.", "lattice_constants_A": [3.212, 3.212, 7.804], "energy_J_m2": 1.749, "excess_volume_A3_per_A2": 0.17, "repeat's_area_A2": 56.0, "the_boundary's_plane_is": "no mirror or glide plane", "disturbed_atoms_per_nm2": 42.8, "net_bonds_missing_per_nm2": 14.3, "shortest_distances_A": {"bicrystal": {"Si–Si": 2.46, "Si–W": 2.45, "W–W": 2.97}, "bulk": {"Si–Si": 2.58, "Si–W": 2.61, "W–W": 3.21}}}, "its_electrons": {"method": "r²SCAN", "percent_reflected_at_0.15_eV_below_the_Fermi_level_at_it_and_0.15_eV_above": [40, 51, 74], "least_and_most_Bader_charge_e": {"between_the_crystals": {"W": [0.05, 0.24], "Si": [-0.15, 0.0]}, "in_the_lower_crystal": {"W": 0.08, "Si": -0.04}}}, "structure": {"repeat_in_the_plane_A": [[7.8037, 0.0, 0.0], [0.0, 7.1813, 0.0]], "lower_crystal": {"fills_the_heights_below_A": 3.676, "vectors_A": [[0.0, -7.1813, 0.0], [7.8037, 0.0, 0.0], [-3.9019, 2.1544, 0.7181]], "atoms_A": [["W", 2.997, 0.718, 6.19], ["Si", 5.61, 0.718, 6.19], ["Si", 8.187, 0.718, 6.19]]}, "atoms_between_A": [["W", 6.898, 1.433, 4.033], ["Si", 1.705, 1.435, 4.031], ["Si", 4.288, 1.435, 4.032], ["W", 2.996, 3.587, 4.752], ["Si", 5.607, 3.587, 4.755], ["Si", 0.385, 3.588, 4.755], ["W", 6.898, 5.744, 5.468], ["Si", 1.706, 5.744, 5.47], ["Si", 4.288, 5.743, 5.468], ["W", 2.997, 0.716, 6.184], ["Si", 5.608, 0.718, 6.191], ["Si", 0.385, 0.717, 6.19], ["Si", 1.704, 2.868, 6.91], ["W", 6.898, 2.866, 6.905], ["Si", 4.287, 2.867, 6.918], ["W", 2.994, 5.027, 7.614], ["Si", 0.382, 5.025, 7.62], ["Si", 5.607, 5.024, 7.624], ["Si", 4.294, -0.006, 8.332], ["W", 6.902, -0.003, 8.333], ["Si", 1.7, 0.003, 8.338], ["W", 3.005, 2.143, 9.054], ["Si", 0.385, 2.145, 9.091], ["Si", 5.601, 2.141, 9.107], ["Si", 1.688, 4.284, 9.749], ["W", 6.894, 4.296, 9.751], ["Si", 4.304, 4.284, 9.771], ["W", 2.997, 6.432, 10.444], ["Si", 0.385, 6.466, 10.508], ["Si", 5.608, 6.476, 10.514], ["W", 6.908, 1.41, 11.187], ["Si", 1.703, 1.359, 11.242], ["Si", 4.271, 1.316, 11.248], ["W", 2.981, 3.615, 11.834], ["Si", 0.398, 3.642, 11.906], ["Si", 5.599, 3.699, 11.94], ["Si", 1.65, 5.694, 12.525], ["Si", 4.337, 5.724, 12.534], ["W", 6.892, 5.688, 12.58], ["W", 4.814, 2.098, 13.616], ["Si", 7.369, 2.133, 13.662], ["Si", 2.252, 2.103, 13.672], ["Si", 6.106, 0.108, 14.256], ["Si", 3.503, 0.052, 14.291], ["W", 0.921, 0.024, 14.362], ["Si", 7.434, 4.906, 14.948], ["Si", 2.199, 4.95, 14.954], ["W", 4.798, 5.001, 15.009], ["Si", 6.098, 2.886, 15.683], ["Si", 3.517, 2.876, 15.688], ["W", 0.905, 2.841, 15.752], ["Si", 7.402, 0.693, 16.425], ["W", 4.811, 0.705, 16.445], ["Si", 2.214, 0.693, 16.447], ["Si", 6.105, 5.732, 17.09], ["Si", 3.516, 5.736, 17.105], ["W", 0.897, 5.734, 17.142], ["Si", 2.202, 3.594, 17.858], ["W", 4.804, 3.588, 17.863], ["Si", 7.412, 3.584, 17.865], ["Si", 6.098, 1.433, 18.573], ["Si", 3.52, 1.434, 18.576], ["W", 0.908, 1.437, 18.583], ["Si", 7.419, 6.457, 19.278], ["W", 4.808, 6.457, 19.291], ["Si", 2.198, 6.459, 19.287], ["W", 0.905, 4.307, 20.012], ["Si", 6.097, 4.309, 20.005], ["Si", 3.517, 4.307, 20.006], ["W", 4.807, 2.153, 20.729], ["Si", 2.195, 2.153, 20.726], ["Si", 7.417, 2.152, 20.729], ["W", 0.905, -0.004, 21.444], ["Si", 6.099, -0.003, 21.441], ["Si", 3.517, -0.002, 21.441], ["W", 4.808, 5.024, 22.163], ["Si", 2.197, 5.026, 22.165], ["Si", 7.418, 5.025, 22.164]], "upper_crystal": {"fills_the_heights_above_A": 22.52, "vectors_A": [[0.0, 7.1813, 0.0], [-7.8037, 0.0, 0.0], [3.9019, -2.1544, 0.7181]], "atoms_A": [["W", 4.807, 6.463, 19.288], ["Si", 2.194, 6.463, 19.288], ["Si", -0.383, 6.463, 19.288]]}}, "notes_on_the_results": {"doubts": ["In r²SCAN, PBEsol, LAK and PBEsol+SOC: a crystal has few channels. "]}, "run_times": ["r²SCAN relaxation between two leads, in our DFT code (138 atoms): 61 s on 32 vCPUs (AMD EPYC).", "r²SCAN transmission in our DFT code (288 atoms): 13,848 s on 32 vCPUs (AMD EPYC 9755).", "PBEsol transmission in our DFT code (288 atoms): 12,700 s on 32 vCPUs (AMD EPYC 9755).", "LAK transmission in our DFT code, in which at least one calculation stopped for want of memory (288 atoms): 707 s on 32 vCPUs (Intel Xeon).", "LAK transmission in our DFT code (288 atoms): 510 s on one H100.", "PBEsol+SOC transmission in our DFT code (288 atoms): 3,693 s on one H100."]}